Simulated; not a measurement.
{"formula": "Ba2YTaS6", "space_group": "R-3m", "property": "effective masses", "method": {"name": "r²SCAN+rVV10 without spin–orbit coupling or phonons, as the bare bands' conductivity masses, averaged over each edge's carriers at 300 K", "program": "The DFT code and BoltzTraP2 26.3.1"}, "notes": ["A carrier's mass is the harmonic mean over directions.", "The distance to the next band is the least at one k-point, among the states within 0.1 eV of the edge."], "caution": "Some of these results are doubtful; see the notes after them.", "values": {"electron_mass_mₑ": 0.4, "electron_masses_by_direction_mₑ": {"in the ab plane": 0.45, "along c": 0.34}, "electron_density_of_states_mass_mₑ": 0.37, "effective_density_of_conduction_states_at_300_K_per_cm3": 5.7e+18, "conduction_bottom_at": "Γ", "distance_to_the_next_conduction_band_eV": 0.45, "hole_mass_mₑ": 0.91, "hole_masses_by_direction_mₑ": {"in the ab plane": 0.66, "along c": 3.6}, "hole_density_of_states_mass_mₑ": 1.0, "effective_density_of_valence_states_at_300_K_per_cm3": 2.5e+19, "valence_top_at": "Γ", "distance_to_the_next_valence_band_eV": 0.05}, "structure": {"cell": {"a": 6.977, "c": 37.166}, "sites": [["Ba", "6c", 0, 0, 0.1338], ["Ba", "6c", 0, 0, 0.2993], ["Y", "6c", 0, 0, 0.4137], ["Ta", "3a", 0, 0, 0], ["Ta", "3b", 0, 0, 0.5], ["S", "18h", 0.1616, 0.8384, 0.0379], ["S", "18h", 0.1665, 0.8335, 0.4616]], "relaxed_in": "r²SCAN+rVV10", "starting_structure": "a calculated one from the Alexandria database"}, "ground_state": {"method": "r²SCAN+rVV10", "program": "dft", "energy_above_hull_meV_per_atom": 99, "magnetic_order": "none"}, "notes_on_the_results": {"notes": ["The gap of these bands, 0.65 eV, is well under HSE06's with spin–orbit coupling, 1.10, so their edges may be other states than the real ones, or have other shapes.", "The remaining notes are on the crystal's structure and ground state.", "At its size, the gap in r²SCAN+rVV10 is typically 20 to 40% too narrow, by our tests, and can be under half the real one."], "on_the_method": {"known_error": "These bands' gap is far from HSE06's, which our tests don't cover, and a light band's mass can then be off by a factor of two or more."}}, "run_times": {"this_property": ["r²SCAN+rVV10 single point with band energies, 6 runs (20 atoms, 49 k-points): from 15 s (bands at 16 k-points) to 59 s (bands at 320 k-points) on 16 vCPUs (Intel Xeon), summing to 3.5 min.", "BoltzTraP2, band interpolation and Boltzmann transport (20 atoms, 7 bands, 197 irreducible k-points): 8 s on 4 vCPUs (AMD EPYC).", "Together these used 56 vCPU-minutes."]}}